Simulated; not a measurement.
{"formula": "CoScTe", "space_group": "F-43m", "property": "Bader charges", "method": {"name": "r²SCAN, with Bader's analysis of the density", "program": "our DFT code", "known_error": "In our tests on over 100 crystals, our DFT code's and VASP's mean charges of an element differed by 0.01 e in the median, and by about 0.3 e at most, in perchlorates, where our DFT code's match a calculation with all the electrons."}, "notes": ["A Bader charge is not an oxidation state: in a salt it's usually smaller, and in an alloy it also counts how the atoms share the space.", "Our own script averages the atoms' charges, and gives any maximum of the density on a bond between two like atoms of a non-metal or metalloid to those atoms.", "The values leave out spin–orbit coupling.", "The remaining notes are on the crystal's structure and ground state.", "r²SCAN puts the magnetic metals Cr, Fe and Co too low in energy beside many of their compounds, so this crystal's energy above the hull may be too high."], "caution": "The crystal's structure or ground state is in some doubt; see the notes after the results.", "structure": {"cell": {"a": 6.019}, "sites": [["Co", "4a", 0, 0, 0], ["Sc", "4c", 0.25, 0.25, 0.25], ["Te", "4d", 0.75, 0.75, 0.75]], "relaxed_in": "r²SCAN", "starting_structure": "a calculated one from the Materials Project"}, "values": {"mean_charges_e": {"Co": -0.7, "Sc": 1.46, "Te": -0.76}, "mean_basin_volumes_Å3": {"Co": 15.5, "Sc": 11.1, "Te": 27.9}}, "ground_state": {"method": "r²SCAN", "program": "our DFT code", "energy_above_hull_meV_per_atom": 148, "magnetic_order": "none"}, "notes_on_the_results": {"notes": ["The remaining notes are on the crystal's structure and ground state.", "Without spin–orbit coupling, a narrow gap in r²SCAN of a compound of Sb, Te, Hg or Tl can be too wide as well as too narrow."]}, "run_times": {"this_property": ["Our DFT code, r²SCAN single point with Bader charges (3 atoms, 9×9×9 k-mesh): 8 s on 4 vCPUs (Intel Xeon)."]}}